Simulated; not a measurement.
{"formula": "Ba3Rh2Al3", "space_group": "Pnma", "property": "relaxed structure and formation energy", "method": {"name": "r²SCAN", "program": "dft", "known_error": "On alloys and other crystals with few anions or none in our tests, it missed measured formation enthalpies by 0.05 eV per atom and volumes by 1.5% on average. Its competing phases and elements may have used any of our builds. Put on one zero, their energies agreed within 0.13 meV per atom in nine of ten, but about one magnetic run in fifty ended in another state."}, "notes": ["The hull is built from a list of measured and predicted phases of these elements, in the same method. Most of those were relaxed by a learned potential and then loosely by DFT, which in a few left the potential's cell as it was.", "In our tests the cohesive energies of 22 transition metals missed by 0.4 eV per atom on average, and a compound carries its elements' errors in proportion.", "The states at the Fermi level are averaged over about 0.1 eV.", "A label such as Ba1 counts that element's sites, in the structure's order.", "The formation energy is relative to bcc Ba, fcc Rh and fcc Al.", "Our list of phases has no other structure of this formula, so none was compared."], "caution": "Some of these results are doubtful; see the notes after them.", "structure": {"cell": {"a": 8.509, "b": 15.504, "c": 6.457}, "sites": [["Ba", "4c", 0.2112, 0.25, 0.0195], ["Ba", "8d", 0.0431, 0.1093, 0.5783], ["Rh", "8d", 0.1404, 0.591, 0.8532], ["Al", "4c", 0.3483, 0.25, 0.4835], ["Al", "8d", 0.1394, 0.0342, 0.094]], "relaxed_in": "r²SCAN", "before_relaxation": {"source": "a guess, made by putting other elements into a known structure and scaling its cell", "space_group": "Pnma", "cell": {"a": 8.645, "b": 16.041, "c": 6.283}, "sites": [["Ba", "4c", 0.1956, 0.25, 0.1144], ["Ba", "8d", 0.0425, 0.1091, 0.6057], ["Rh", "8d", 0.1191, 0.5994, 0.8855], ["Al", "4c", 0.3484, 0.25, 0.5726], ["Al", "8d", 0.1695, 0.0369, 0.1176]]}}, "values": {"formation_energy_eV_per_atom": -0.408, "energy_above_hull_meV_per_atom": 241, "cohesive_energy_eV_per_atom": 3.88, "band_gap_eV": 0.0, "states_at_fermi_level_per_eV_per_atom": 0.5, "unenhanced_sommerfeld_coefficient_mJ_per_K2_per_mol_of_atoms": 1.19, "density_g_per_cm3": 5.45, "volume_Å3_per_atom": 26.62, "magnetic_order": "none", "dimensions_of_bonding": 3, "is_polar": false, "nearest_neighbours_Å": {"Rh–Al": 2.49, "Ba–Rh": 3.07, "Ba–Al": 3.09}, "neighbours": {"Ba1": "5 Al at 3.09 to 3.65 Å, 2 Rh at 3.51 Å and 4 Ba (2 at 3.62 and 2 at 3.86 Å)", "Ba2": "3 Rh (1 at 3.07, 1 at 3.21 and 1 at 3.67 Å), 7 Al at 3.44 to 3.94 Å and 3 Ba (1 at 3.61, 1 at 3.62 and 1 at 3.86 Å)", "Rh": "4 Al at 2.49 to 2.66 Å and 4 Ba at 3.07 to 3.67 Å", "Al1": "2 Rh at 2.61 Å (142° apart) and 7 Ba at 3.09 to 3.94 Å", "Al2": "3 Rh (1 at 2.49, 1 at 2.56 and 1 at 2.66 Å), 1 Al at 2.87 Å and 6 Ba at 3.43 to 3.79 Å"}, "lowest_mixture_of_other_formulas": [{"formula": "RhAl", "space_group": "Pm-3m", "share_of_atoms": 0.5, "formation_energy_eV_per_atom": -1.167, "structure_is_from": "the Materials Project"}, {"formula": "Ba", "share_of_atoms": 0.275}, {"formula": "Ba4Al5", "space_group": "P6_3/mmc", "share_of_atoms": 0.225, "formation_energy_eV_per_atom": -0.292, "structure_is_from": "the Materials Project"}], "energy_above_that_mixture_meV_per_atom": 241}, "notes_on_the_results": {"notes": ["DFT reaches this structure both by itself and after a learned potential has taken the relaxation's first steps. No distortion of lower symmetry was looked for, except any that an order of spins or orbitals brings, so the crystal may be unstable against one.", "The crystal's relaxation moved far from the starting structure.", "No lower state came from starting with parallel or opposed spins. The first, coarse run had moments, which died in the relaxation."]}, "run_times": {"relaxation_and_ground_state": ["The learned potential PET-MAD, first guess at the structure, which DFT may not use (32 atoms): 22 s on 4 vCPUs (Intel Xeon).", "r²SCAN single point, 2 runs (32 atoms, 12 k-points, spin-polarised): 92 to 95 s each on 4 vCPUs (Intel Xeon).", "r²SCAN single point, 12 runs: from 9 s (32 atoms, 40 k-points, light settings) to 4.1 min (64 atoms, 20 k-points, spin-polarised, light settings) on 16 vCPUs, summing to 16 min.", "r²SCAN relaxation, 5 runs (32 atoms, spin-polarised): from 2.1 min (24 k-points, 7 steps) to 4.2 min (48 k-points, 6 steps) on 16 vCPUs (Intel Xeon), summing to 16 min.", "r²SCAN single point with band energies (32 atoms, 60 k-points, bands at 86 k-points): 1.7 min on 16 vCPUs (Intel Xeon).", "Together these used 9.3 vCPU-hours."]}}